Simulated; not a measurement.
{"formula": "La2MnTaN5", "space_group": "Cmc2_1", "property": "orbital make-up of the electronic states", "method": {"name": "r²SCAN, with Löwdin's projections of the states", "program": "our DFT code", "known_error": "In our tests on 61 crystals, our DFT code and VASP agreed within 0.05 eV on a centre and 1 point on a share nine times in ten, but another choice of orbitals often changes a share by 10 to 60% of itself, and typically moves a centre by 0.1 eV, or by 0.3 for an early metal's d and 0.7 for a metal's p."}, "notes": ["Our DFT code projects the states on free atoms' orbitals, made orthogonal by Löwdin's method, and our own script averages over energy, so counts and shares are approximate.", "A shell's centre is the mean energy of the middle 80% of its filled states, over all its element's atoms, and its marks are the means around their 10% and 90% points. Its count includes its share of the bonds, so a formally empty shell has one too.", "What a shell has below the lowest energy that is counted, as in the 2s bands of N, O and F, is left out, so its count can be short.", "Energies are from the Fermi level, and states are counted down to −12 eV. A shell may have gaps between its marks, so its centre is a mean and needn't be a level. Weight in a distant band can pull a mark far out, and the centre too.", "Densities of states are of both spins, and are converged to about 5%, except beside narrow peaks and in dips. Those at the Fermi level are averaged over about 0.1 eV, so beside a steep edge they take in its tail.", "The rest of the states lies in shells that aren't named, such as most elements' outer s, or in no orbital, as between the atoms. Most metals' empty p shells aren't projected on, so their neighbours' counts and shares take in part of that weight.", "The d shell of La is wide enough to take in part of the neighbours' states, so its weight in the filled states and at the Fermi level can be too high.", "The f shell of La is empty in the free atom, so its count is mixed in from other states, and its weight in the filled states and at the Fermi level depends much on the projection.", "These states are calculated without spin–orbit coupling, which would split Ta 5d.", "The remaining notes are on the crystal's structure and ground state.", "r²SCAN can give a metal moments that are too large, or that the real one lacks, and can choose the wrong order."], "caution": "The crystal's structure or ground state is in some doubt; see the notes after the results.", "structure": {"cell": {"a": 3.336, "b": 14.263, "c": 10.407}, "sites": [["La", "4a", 0, 0.1159, 0], ["La", "4a", 0, 0.1309, 0.3666], ["Mn", "4a", 0, 0.4481, 0.2478], ["Ta", "4a", 0, 0.2064, 0.6632], ["N", "4a", 0, 0.0409, 0.677], ["N", "4a", 0, 0.2967, 0.0365], ["N", "4a", 0, 0.3224, 0.3018], ["N", "4a", 0, 0.3386, 0.6825], ["N", "4a", 0, 0.5008, 0.4017]], "relaxed_in": "r²SCAN", "starting_structure": "a calculated one from the Alexandria database"}, "values": {"filled_shells": {"La 5d": {"electrons_per_atom": 1.4, "centre_eV": -3.96, "lower_mark_eV": -5.7, "upper_mark_eV": -1.8}, "La 4f": {"electrons_per_atom": 0.2, "centre_eV": -3.07, "lower_mark_eV": -4.9, "upper_mark_eV": -1.3}, "Mn 3d": {"electrons_per_atom": 5.1, "centre_eV": -4.2, "lower_mark_eV": -6.2, "upper_mark_eV": -1.3}, "Ta 5d": {"electrons_per_atom": 2.7, "centre_eV": -4.72, "lower_mark_eV": -6.1, "upper_mark_eV": -2.6}, "N 2p": {"electrons_per_atom": 4.0, "centre_eV": -4.01, "lower_mark_eV": -5.9, "upper_mark_eV": -2.2}}, "states_at_the_fermi_level_per_eV_per_atom": 0.099, "mean_states_per_eV_per_atom_in_ranges_from_the_fermi_level": {"−1.5 to 0 eV": 0.12, "−0.3 to 0 eV": 0.053, "0 to 0.3 eV": 0.33, "0 to 1.5 eV": 0.47}, "shares_at_the_fermi_level_percent": {"Mn 3d": 29, "N 2p": 22, "Ta 5d": 20, "La 5d": 18, "La 4f": 6, "the rest": 6}, "states_at_the_fermi_level_per_eV_per_atom_of_its_element": {"La 5d": 0.078, "La 4f": 0.026, "Mn 3d": 0.26, "Ta 5d": 0.18, "N 2p": 0.039}}, "ground_state": {"method": "r²SCAN", "program": "our DFT code", "energy_above_hull_meV_per_atom": 81, "magnetic_order": "ferrimagnetic", "kind_of_order_is_decided_in_this_method": false}, "notes_on_the_results": {"notes": ["Within 1.5 eV of the Fermi level the density of states, per eV and atom and averaged over about 0.1 eV, is highest (0.60) at +1.35 eV. Within 1.5 eV of the Fermi level it is lowest (0.021) at −0.95 eV.", "The remaining notes are on the crystal's structure and ground state.", "In its magnetic order, a distortion shifts atoms by up to 0.09 Å, which is averaged out in the structure that is given.", "The ground state's bands, in r²SCAN, touch or overlap only slightly, and that functional can close a real gap."]}, "run_times": {"this_property": ["Our DFT code, r²SCAN single point with density of states (72 atoms, 60 k-points, 315-point k-mesh for the density of states, spin-polarised): 1.8 h on 16 vCPUs (Intel Xeon)."]}}